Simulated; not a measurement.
{"formula": "UO2Cl2", "space_group": "Pnma", "property": "infrared spectrum", "method": {"name": "r²SCAN, from the harmonic vibrations at Γ and the Born charges", "program": "dft", "known_error": "In our tests of r²SCAN on 200 measured infrared and Raman lines of 41 crystals, half of the frequencies were within 1.6% and nine in ten within 7%, soft ones worst, but no intensity was compared with a measurement."}, "notes": ["By symmetry, the optical modes are 9Ag + 6B1g + 9B2g + 6B3g, seen in Raman spectra alone; 8B1u + 5B2u + 8B3u, seen in infrared spectra alone; and 6Au, seen in neither.", "Only a few kinds of bond are examined in naming a mode's motion, so it may also stretch others.", "The lines are at their harmonic, transverse frequencies. Stability away from Γ wasn't calculated. Intensities are areas, averaged over directions and for a mole of the formula as it's written. A relative one has the largest as 100, and is null where symmetry forbids the line. Brackets give the direction of the field that is absorbed. Only the main shares of the kinetic energy are given.", "In our test on UO₂F₂, two programs' U–O stretches differed by 5 to 7%.", "The values leave out spin–orbit coupling.", "The remaining notes are on the crystal's structure and ground state.", "Where empty 5f levels set the gap, that in r²SCAN can be far narrower than a hybrid functional's, and we haven't tested it against measurement.", "With spin–orbit coupling a gap in r²SCAN is usually too narrow, so it needn't be nearer the real one than the gap without."], "structure": {"cell": {"a": 5.792, "b": 8.471, "c": 8.79}, "sites": [["U", "4c", 0.0665, 0.25, 0.0699], ["O", "4c", 0.2999, 0.25, 0.9449], ["O", "4c", 0.3334, 0.25, 0.2908], ["Cl", "8d", 0.1824, 0.558, 0.1256]], "relaxed_in": "r²SCAN", "starting_structure": "a measured one from the Crystallography Open Database"}, "values": {"infrared_active_lines": 21, "strongest_line_cm-1": 786, "its_intensity_km_per_mol": 645, "total_intensity_km_per_mol": 2629, "highest_polar_longitudinal_frequency_cm-1": 994, "lines": [{"frequency_cm-1": 38, "symmetry": "Ag", "relative_intensity": null, "raman_active": true, "kinetic_energy": "Cl 57%, O 26%, U 16%"}, {"frequency_cm-1": 50, "symmetry": "Au", "relative_intensity": null, "raman_active": false, "kinetic_energy": "U 72%, Cl 20%", "motion": "shifts UO₂ groups"}, {"frequency_cm-1": 50, "symmetry": "Ag", "relative_intensity": null, "raman_active": true, "kinetic_energy": "U 74%", "motion": "shifts UO₂ groups"}, {"frequency_cm-1": 60, "symmetry": "B2u (∥ b)", "relative_intensity": 0, "raman_active": false, "kinetic_energy": "Cl 86%"}, {"frequency_cm-1": 60, "symmetry": "B2g", "relative_intensity": null, "raman_active": true, "kinetic_energy": "U 86%", "motion": "shifts UO₂ groups"}, {"frequency_cm-1": 73, "symmetry": "B3g", "relative_intensity": null, "raman_active": true, "kinetic_energy": "Cl 82%"}, {"frequency_cm-1": 75, "symmetry": "B1u (∥ c)", "relative_intensity": 2, "raman_active": false, "kinetic_energy": "U 56%, Cl 34%", "motion": "shifts UO₂ groups"}, {"frequency_cm-1": 76, "symmetry": "B1g", "relative_intensity": null, "raman_active": true, "kinetic_energy": "Cl 98%"}, {"frequency_cm-1": 80, "symmetry": "B2g", "relative_intensity": null, "raman_active": true, "kinetic_energy": "Cl 86%"}, {"frequency_cm-1": 86, "symmetry": "Au", "relative_intensity": null, "raman_active": false, "kinetic_energy": "Cl 84%"}, {"frequency_cm-1": 89, "symmetry": "B3u (∥ a)", "relative_intensity": 2, "raman_active": false, "kinetic_energy": "Cl 55%, U 37%"}, {"frequency_cm-1": 100, "symmetry": "B1g", "relative_intensity": null, "raman_active": true, "kinetic_energy": "U 72%", "motion": "shifts UO₂ groups"}, {"frequency_cm-1": 100, "symmetry": "Ag", "relative_intensity": null, "raman_active": true, "kinetic_energy": "U 80%", "motion": "shifts UO₂ groups"}, {"frequency_cm-1": 101, "symmetry": "B3u (∥ a)", "relative_intensity": 0, "raman_active": false, "kinetic_energy": "U 47%, O 29%, Cl 24%"}, {"frequency_cm-1": 105, "symmetry": "B2g", "relative_intensity": null, "raman_active": true, "kinetic_energy": "U 80%", "motion": "shifts UO₂ groups"}, {"frequency_cm-1": 106, "symmetry": "B3g", "relative_intensity": null, "raman_active": true, "kinetic_energy": "U 68%, Cl 26%", "motion": "shifts UO₂ groups"}, {"frequency_cm-1": 129, "symmetry": "B1u (∥ c)", "relative_intensity": 0, "raman_active": false, "kinetic_energy": "Cl 63%, U 32%"}, {"frequency_cm-1": 156, "symmetry": "B3u (∥ a)", "relative_intensity": 0, "raman_active": false, "kinetic_energy": "O 73%, Cl 19%", "motion": "turns UO₂ groups"}, {"frequency_cm-1": 158, "symmetry": "Au", "relative_intensity": null, "raman_active": false, "kinetic_energy": "Cl 72%, O 21%", "motion": "stretches U–Cl"}, {"frequency_cm-1": 161, "symmetry": "Ag", "relative_intensity": null, "raman_active": true, "kinetic_energy": "O 75%, Cl 22%", "motion": "turns UO₂ groups"}, {"frequency_cm-1": 163, "symmetry": "B3g", "relative_intensity": null, "raman_active": true, "kinetic_energy": "Cl 63%, O 36%", "motion": "stretches U–Cl"}, {"frequency_cm-1": 168, "symmetry": "B2u (∥ b)", "relative_intensity": 48, "raman_active": false, "kinetic_energy": "Cl 79%", "motion": "stretches U–Cl"}, {"frequency_cm-1": 184, "symmetry": "B2u (∥ b)", "relative_intensity": 42, "raman_active": false, "kinetic_energy": "Cl 68%, U 16%, O 16%", "motion": "stretches U–Cl"}, {"frequency_cm-1": 184, "symmetry": "B1g", "relative_intensity": null, "raman_active": true, "kinetic_energy": "Cl 78%, O 15%", "motion": "stretches U–Cl"}, {"frequency_cm-1": 190, "symmetry": "Au", "relative_intensity": null, "raman_active": false, "kinetic_energy": "Cl 91%", "motion": "stretches U–Cl"}, {"frequency_cm-1": 195, "symmetry": "B2g", "relative_intensity": null, "raman_active": true, "kinetic_energy": "O 68%, Cl 22%"}, {"frequency_cm-1": 200, "symmetry": "B1u (∥ c)", "relative_intensity": 0, "raman_active": false, "kinetic_energy": "O 86%", "motion": "turns UO₂ groups"}, {"frequency_cm-1": 203, "symmetry": "B3u (∥ a)", "relative_intensity": 3, "raman_active": false, "kinetic_energy": "Cl 65%, O 28%", "motion": "stretches U–Cl"}, {"frequency_cm-1": 204, "symmetry": "B1u (∥ c)", "relative_intensity": 16, "raman_active": false, "kinetic_energy": "Cl 71%, U 22%", "motion": "stretches U–Cl"}, {"frequency_cm-1": 207, "symmetry": "B1g", "relative_intensity": null, "raman_active": true, "kinetic_energy": "O 82%", "motion": "turns UO₂ groups"}, {"frequency_cm-1": 212, "symmetry": "Ag", "relative_intensity": null, "raman_active": true, "kinetic_energy": "Cl 75%", "motion": "stretches U–Cl"}, {"frequency_cm-1": 221, "symmetry": "B2g", "relative_intensity": null, "raman_active": true, "kinetic_energy": "Cl 80%, O 20%", "motion": "stretches U–Cl"}, {"frequency_cm-1": 227, "symmetry": "B3g", "relative_intensity": null, "raman_active": true, "kinetic_energy": "O 62%, Cl 38%", "motion": "turns UO₂ groups"}, {"frequency_cm-1": 227, "symmetry": "B2u (∥ b)", "relative_intensity": 0, "raman_active": false, "kinetic_energy": "O 68%, Cl 32%", "motion": "turns UO₂ groups"}, {"frequency_cm-1": 230, "symmetry": "Au", "relative_intensity": null, "raman_active": false, "kinetic_energy": "O 68%, Cl 32%", "motion": "turns UO₂ groups"}, {"frequency_cm-1": 237, "symmetry": "Ag", "relative_intensity": null, "raman_active": true, "kinetic_energy": "O 66%, Cl 32%", "motion": "bends UO₂ groups"}, {"frequency_cm-1": 240, "symmetry": "B1g", "relative_intensity": null, "raman_active": true, "kinetic_energy": "Cl 78%, O 20%", "motion": "stretches U–Cl"}, {"frequency_cm-1": 242, "symmetry": "B1u (∥ c)", "relative_intensity": 12, "raman_active": false, "kinetic_energy": "Cl 55%, O 43%", "motion": "stretches U–Cl"}, {"frequency_cm-1": 245, "symmetry": "B3g", "relative_intensity": null, "raman_active": true, "kinetic_energy": "Cl 77%, U 17%", "motion": "stretches U–Cl"}, {"frequency_cm-1": 250, "symmetry": "Au", "relative_intensity": null, "raman_active": false, "kinetic_energy": "O 95%", "motion": "turns UO₂ groups"}, {"frequency_cm-1": 250, "symmetry": "B3u (∥ a)", "relative_intensity": 7, "raman_active": false, "kinetic_energy": "O 64%, Cl 19%, U 17%", "motion": "bends UO₂ groups"}, {"frequency_cm-1": 257, "symmetry": "B2g", "relative_intensity": null, "raman_active": true, "kinetic_energy": "Cl 97%", "motion": "stretches U–Cl"}, {"frequency_cm-1": 261, "symmetry": "Ag", "relative_intensity": null, "raman_active": true, "kinetic_energy": "Cl 88%", "motion": "stretches U–Cl"}, {"frequency_cm-1": 263, "symmetry": "B3g", "relative_intensity": null, "raman_active": true, "kinetic_energy": "O 83%", "motion": "turns UO₂ groups"}, {"frequency_cm-1": 263, "symmetry": "B2g", "relative_intensity": null, "raman_active": true, "kinetic_energy": "O 92%", "motion": "bends UO₂ groups"}, {"frequency_cm-1": 268, "symmetry": "B2u (∥ b)", "relative_intensity": 2, "raman_active": false, "kinetic_energy": "O 84%", "motion": "turns UO₂ groups"}, {"frequency_cm-1": 273, "symmetry": "B1u (∥ c)", "relative_intensity": 0, "raman_active": false, "kinetic_energy": "O 53%, Cl 42%"}, {"frequency_cm-1": 283, "symmetry": "B3u (∥ a)", "relative_intensity": 1, "raman_active": false, "kinetic_energy": "Cl 97%", "motion": "stretches U–Cl"}, {"frequency_cm-1": 293, "symmetry": "B1g", "relative_intensity": null, "raman_active": true, "kinetic_energy": "O 66%, Cl 17%, U 17%", "motion": "turns UO₂ groups"}, {"frequency_cm-1": 724, "symmetry": "Ag", "relative_intensity": null, "raman_active": true, "kinetic_energy": "O 96%", "motion": "stretches U–O"}, {"frequency_cm-1": 725, "symmetry": "B3u (∥ a)", "relative_intensity": 78, "raman_active": false, "kinetic_energy": "O 96%", "motion": "stretches U–O"}, {"frequency_cm-1": 786, "symmetry": "B1u (∥ c)", "relative_intensity": 100, "raman_active": false, "kinetic_energy": "O 95%", "motion": "stretches U–O"}, {"frequency_cm-1": 833, "symmetry": "B2g", "relative_intensity": null, "raman_active": true, "kinetic_energy": "O 97%", "motion": "stretches U–O"}, {"frequency_cm-1": 955, "symmetry": "B2g", "relative_intensity": null, "raman_active": true, "kinetic_energy": "O 91%", "motion": "stretches U–O"}, {"frequency_cm-1": 956, "symmetry": "B1u (∥ c)", "relative_intensity": 36, "raman_active": false, "kinetic_energy": "O 91%", "motion": "stretches U–O"}, {"frequency_cm-1": 960, "symmetry": "Ag", "relative_intensity": null, "raman_active": true, "kinetic_energy": "O 91%", "motion": "stretches U–O"}, {"frequency_cm-1": 962, "symmetry": "B3u (∥ a)", "relative_intensity": 57, "raman_active": false, "kinetic_energy": "O 91%", "motion": "stretches U–O"}]}, "ground_state": {"method": "r²SCAN", "program": "dft", "energy_above_hull_meV_per_atom": 0, "magnetic_order": "none"}, "notes_on_the_results": {"notes": ["The Born charges, as means over directions and each element's atoms, are 5.67 for U, −1.58 for O and −1.25 for Cl. A line's dipole needn't follow from the mean Born charges, since their principal values run from −4.86 to −0.52 for O and from −2.62 to −0.27 for Cl."]}, "run_times": {"this_property": ["r²SCAN DFPT Γ-point phonons, permittivity and Born charges with their ground state (20 atoms, 54 k-points, 96-point k-mesh for the field's response in a reduced basis): 18 min on 16 vCPUs (Intel Xeon)."]}}